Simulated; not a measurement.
{"formula": "Pr5Sn3", "space_group": "P6_3/mcm", "property": "surface energy and work function", "of": {"face": "(1 0 -1 1)", "termination": "half a plane of Pr, with Sn at 0.79 Å, Pr at 0.92 Å, PrSn at 1.36 Å, Pr at 1.79 Å, Sn at 1.92 Å and 2 Pr at 2.67 Å beneath it as cut"}, "method": {"name": "r²SCAN on a slab", "program": "our DFT code", "known_error": "In our r²SCAN tests on four faces of Fe and Ni, work functions were 0.25 to 1.0 eV too low, and Fe's mean surface energy matched measurement; other magnets' are untested."}, "notes": ["The slab was started in the crystal's magnetic order, and no other was tried at the face.", "The surface stress is rough: in our test on one face of a metal, it went from 0.8 to 1.9 N/m with the mesh and the thickness.", "The cut leaves half of one plane on each side, and a face that ends in a whole plane can have very different values.", "The cut breaks 18.0 Pr–Pr (3.47 to 4.15 Å) and 16.0 Pr–Sn (3.22 to 3.75 Å) bonds per nm², for the two new faces together.", "The slab is bare and stoichiometric. A learned potential (PET-OMat) chose its cut and starting positions, from which r²SCAN relaxed it, with its middle held. A reconstruction may have been missed, and no other thickness was tried.", "The values leave out spin–orbit coupling.", "The remaining notes are on the crystal's structure and ground state.", "Pr is calculated as trivalent, with its 4f electrons held in the core, so their moment and levels are left out. Its PAW file is pslibrary's, regenerated with an added f projector that was set by agreement with VASP.", "The ground state's values with spin–orbit coupling are our DFT code's without it, plus the changes that VASP finds in r²SCAN, since our DFT code can't add it with our PAW files that hold 4f electrons in the core."], "caution": "The crystal's structure or ground state is in some doubt; see the notes after the results.", "structure": {"cell": {"a": 9.372, "c": 6.945}, "sites": [["Pr", "4d", "1/3", "2/3", 0], ["Pr", "6g", 0.2432, 0, 0.25], ["Sn", "6g", 0.6067, 0, 0.25]], "relaxed_in": "r²SCAN", "starting_structure": "a calculated one from the Materials Project", "slab": {"atoms": 32, "thickness_A": 10.6, "surface_cell": {"a": 9.37, "b": 11.66, "gamma": 66.3}}}, "values": {"surface_energy_J_per_m2": 0.94, "work_function_eV": 3.08, "tensile_surface_stress_averaged_over_directions_N_per_m": 0.8, "outer_atoms_move_out_from_slab_middle_A": {"Pr": -0.37}}, "ground_state": {"method": "r²SCAN", "program": "our DFT code", "energy_above_hull_meV_per_atom": 0, "magnetic_order_without_4f_moments": "ferromagnetic", "kind_of_order_is_decided_in_this_method": false}, "notes_on_the_results": {"notes": ["Another cut of this face gives 1.0 J/m².", "The remaining notes are on the crystal's structure and ground state.", "DFT often gives a metal weak moments, outside its 4f shells, that the real one lacks, so this one's may not be real. In the real crystal, ordered 4f spins can induce such weak moments, and set their order."]}, "run_times": {"this_property": ["The learned potential PET-OMat, first guess at the structure, which DFT may not use (16 atoms): 7 s on 4 vCPUs (Intel Xeon).", "The learned potential PET-OMat, screening and relaxations of candidate slabs, 3 runs (at most 96 atoms): from 58 s (1 face) to 4.6 min (12 faces) on 16 vCPUs (AMD EPYC), summing to 6.8 min.", "Our DFT code, r²SCAN relaxation in a fixed cell (32 atoms, 16 k-points, spin-polarised, cell with vacuum, 7 steps): 7.5 min on 4 vCPUs (AMD EPYC 9R45).", "Our DFT code, r²SCAN relaxation in a fixed cell, 2 runs (32 atoms, spin-polarised, cell with vacuum): 1.9 min (16 k-points, 11 steps) and 6.3 min (24 k-points, 7 steps) on 16 vCPUs.", "Our DFT code, r²SCAN single point, 2 runs (spin-polarised): 2.2 min (16 atoms, 384 k-points) and 2.4 min (32 atoms, 36 k-points, cell with vacuum) on 16 vCPUs (AMD EPYC).", "Our DFT code, r²SCAN single point (16 atoms, 360 k-points, spin-polarised): 4.8 min on 4 vCPUs (Intel Xeon Platinum 8488C).", "Our DFT code, r²SCAN single point, 2 runs (32 atoms, spin-polarised, cell with vacuum): 6 s (36 k-points) and 12 s (48 k-points) on one H100 GPU.", "Our DFT code, r²SCAN relaxation in a fixed cell, 3 runs (32 atoms, spin-polarised, cell with vacuum): from 2.6 min (16 k-points, 4 steps) to 12 min (16 k-points, 10 steps) on 16 vCPUs (AMD EPYC), summing to 18 min.", "Our DFT code, r²SCAN single point, 4 runs (spin-polarised): from 2.3 min (32 atoms, 30 k-points, cell with vacuum) to 20 min (32 atoms, 48 k-points, cell with vacuum) on 16 vCPUs (AMD EPYC), summing to 35 min.", "Together these used 20 vCPU-hours and 17 s of an H100.", "These runs were for 6 cuts of its faces together."]}}